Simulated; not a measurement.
{"formula": "LiAcPuO6", "space_group": "P312", "property": "refractive index and optical absorption", "method": {"name": "r²SCAN by independent particles, moved to HSE06's gap, without excitons, local fields, phonons or spin–orbit coupling", "program": "dft", "known_error": "In our tests on 54 crystals with direct gaps over 1.2 eV, it missed the refractive index measured below the gap by 3% on average, while Abbe numbers were about a quarter too high, and absorption near the edge was often only half the measured."}, "notes": ["The onsets share the error of HSE06's gap. In our three tests on gaps that end in an empty f level, HSE06 without spin–orbit coupling lay 0 to 1.1 eV above the measured optical gap.", "The remaining notes are on the crystal's structure and ground state.", "The ground state's two gaps alone don't show whether spin–orbit coupling has inverted the bands.", "Where empty 5f levels set the gap, that in r²SCAN can be far narrower than a hybrid functional's, and we haven't tested it against measurement.", "With spin–orbit coupling a gap in r²SCAN is usually too narrow, unless the bands are inverted, so it needn't be nearer the real one than the gap without."], "caution": "Some of these results are doubtful; see the notes after them.", "values": {"refractive_index_at_long_wavelengths": 2.22, "electronic_permittivity": 4.92, "refractive_index_at_589_nm": 2.44, "refractive_index_at_589_nm_by_polarisation": {"across c": 2.39, "along c": 2.52}, "birefringence_at_long_wavelengths": 0.038, "birefringence_at_589_nm": 0.126, "abbe_number": null, "onset_of_direct_absorption_at_1_per_μm_eV": 2.19, "onset_above_band_gap_eV": 0.06, "onset_of_direct_absorption_at_10_per_μm_eV": 3.33, "direct_absorption_at_589_nm_per_μm": 0, "efficiency_of_an_ideal_solar_cell_0.5_μm_thick_by_direct_absorption_percent": 17.7}, "structure": {"cell": {"a": 5.34, "c": 5.359}, "sites": [["Li", "1a", 0, 0, 0], ["Ac", "1d", "1/3", "2/3", 0.5], ["Pu", "1e", "2/3", "1/3", 0], ["O", "6l", 0.3548, 0.0474, 0.2093]], "relaxed_in": "r²SCAN", "starting_structure": "a calculated one from the Alexandria database"}, "ground_state": {"method": "r²SCAN", "program": "dft", "energy_above_hull_meV_per_atom": 138, "magnetic_order": "none"}, "notes_on_the_results": {"notes": ["Every transition is moved up by 1.73 eV, which makes the least direct gap 2.17 eV, as in HSE06. The band gap in HSE06 is 2.13 eV, and without phonons nothing is absorbed between the two.", "The transition across r²SCAN's least direct gap, at Γ, is forbidden or nearly so: its Kane energy 2|p|²/m is under 0.01 eV. No transition at that point up to 3.0 eV higher has a mean Kane energy of 1 eV.", "The polarisations' onsets lie close together: their spread, from where one reaches 1 per μm to where all do, is 0.01 eV.", "Up to 9 eV, the mean ε₂, smoothed by 0.1 eV, has peaks of 0.79 at 2.4 eV, 6.7 at 4.3 eV, 4.2 at 6.1 eV and 9.8 at 7.1 eV.", "The mean index rises by 0.0212 from 656 to 486 nm, for an Abbe number of 67.9, which doesn't count, since the crystal absorbs at or near those wavelengths.", "Sunlight (AM1.5G) offers 11.9 mA/cm² above the band gap of 2.13 eV, of which a film 500 nm thick on a mirror, with no reflection at its front, absorbs 10.5. With only the radiative loss of a perfect absorber with that gap, a film's efficiency would be 17.7%. That is as uncertain as the absorption near the edge.", "The shift exceeds the gap that it corrects, so the strength of the absorption near the edge is uncertain. If p, d or f levels of Pu form a band edge, spin–orbit coupling mixes them, which can brighten a weak or forbidden transition, though not one that parity forbids. r²SCAN misplaces the f levels of Pu, so the transitions from or to them are unreliable.", "Spin–orbit coupling, which is left out, narrows the least direct gap by 0.39 eV, and may move the onsets by as much. The absorption at 589 nm could then be much stronger. A solar cell's efficiency could be far from this one."]}, "run_times": {"this_property": ["HSE06 single point with band energies (9 atoms, 5×5×5 k-mesh, bands at 3 k-points): 3.0 min on 16 vCPUs (Intel Xeon).", "r²SCAN single point with independent-particle optics, 2 runs (9 atoms, 7×7×7 k-mesh): 43 s (1 k-point for the optics, 36 empty bands) and 11 min (53 empty bands, k·p interpolation between the k-points) on 4 vCPUs (Intel Xeon).", "Together these used 96 vCPU-minutes."]}}